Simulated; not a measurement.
{"material": "amorphous Zn₅₁Al₂₈In₂₁ oxide", "family": "amorphous oxide semiconductors", "design": {"base": "Zn", "second": "In", "second_percent": 21, "third": "Al", "third_percent": 28, "fourth": null, "fourth_percent": 0}, "nominal_atomic_percent": {"Al": 12.47, "In": 9.35, "O": 55.46, "Zn": 22.72}, "method": "One cell of this glass, which learned potentials quenched from the melt and DFT then relaxed. One cell's values scatter about the glass's. Springs kept the hot anions from pairing. So fast a quench leaves more disorder than a real glass has, and the composition may really crystallise or unmix. VASP then calculated the cells in r²SCAN+rVV10 at one k-point, without spin. A cell counts as relaxed if no force is over 0.15 eV/Å. A learned potential proposes how the ions follow a strain or a field, and directions in which it slides are pinned. That can leave one cell's modulus a fifth too high. The moduli are Voigt's averages, an upper bound. Neighbours are counted within 1.32 times the cation's usual distance to its three nearest anions, and their means are over the cations. The mean bond length averages each kind of bond's median. The formation energy is from the elements' crystals and molecules, whose runs had their own cutoff and k-meshes, with no correction. The electrons' responses are plain r²SCAN's. ε∞ is from our DFT code, by perturbation theory on a 3×3×3 mesh, with the cells as VASP had relaxed them. The ions' part of κ is VASP's, with Born charges from a finite field at one k-point. The spectrum is VASP's, of independent electrons on a 3×3×3 mesh, with the empty bands raised by HSE06's shift. Tauc's line is fitted where α is 30,000 to 200,000 per cm, and no gap is given where it ends well below the cells' lowest transitions. The index is at 633 nm, from our DFT code's ε∞, with that spectrum's dispersion.", "check_against_measurements": {"summary": "Against measurements on dense films and bulk glasses of oxides and oxynitrides, this method's mean error, and its root-mean-square error in a change, were: density 1% low and 5% (45 cases); Young's modulus 18% low and 21% (29 cases); index 1% high and 3% (34 cases); dielectric constant κ 3% low and 37% (76 cases); Tauc gap 13% low and 23% (31 cases, and 1 with no value). Over amorphous materials of all sorts, they were 1% high and 2% for 50 bond lengths, and 1% high and 13% for 53 coordination numbers. No formation energy or thermal conductivity was compared. Those cases had ε∞ from VASP's finite field at one k-point, so the index and κ with our DFT code's ε∞ haven't been compared with measurements.", "properties": {"density": {"bar": "met", "least_change_taken_as_resolved": "12%"}, "Young's modulus": {"bar": "missed, with an error in a change of 21% (23% among films), against a bar of 11% and 64% for predicting no change", "least_change_taken_as_resolved": "26%"}, "refractive index": {"bar": "missed, with an error in a change of 4.1% among films, against a bar of 3.5% and 19% for predicting no change", "least_change_taken_as_resolved": "7%"}, "dielectric constant κ": {"bar": "missed, with an error in a change of 37% (45% among films), against a bar of 15% and 90% for predicting no change", "least_change_taken_as_resolved": "57%"}, "mean bond length": {"bar": "missed, with an error in a change of 2.7% among films, against a bar of 2% and 22% for predicting no change", "least_change_taken_as_resolved": "4%"}, "mean coordination number": {"bar": "missed, with an error in a change of 13% (15% among films), against a bar of 10% and 69% for predicting no change", "least_change_taken_as_resolved": "17%"}}}, "atoms_in_the_cell": {"Al": 13, "In": 9, "O": 56, "Zn": 23}, "density_g_per_cm3": 5.408, "youngs_modulus_gpa": 119.313, "mean_coordination": 4.689, "mean_bond_length_angstrom": 1.987, "formation_energy_ev_per_atom": -2.144, "static_dielectric_constant": 13.805, "refractive_index": 2.003, "bulk_modulus_gpa": 122.312, "shear_modulus_gpa": 44.606, "electronic_dielectric_constant": 3.859, "hse06_gap_between_levels_at_gamma_ev": 2.681, "failures": [], "structure_from_the_learned_potential": {"cubic_cell_side_angstrom": 10.53, "positions_angstrom": {"Al": [[2.822, 6.402, 10.101], [1.705, 9.45, 6.17], [2.857, 3.678, 4.215], [1.328, 3.131, 9.112], [3.655, 4.35, 7.815], [0.147, 4.459, 3.527], [7.046, 4.541, 7.572], [10.142, 5.49, 8.208], [6.001, 9.873, 8.31], [5.306, 3.73, 5.38], [1.866, 6.061, 5.96], [1.564, 2.227, 1.732], [8.419, 1.624, 1.603]], "In": [[10.206, 3.266, 6.417], [3.162, 9.123, 9.064], [5.194, 6.586, 3.226], [3.728, 3.939, 0.813], [2.705, 9.636, 3.128], [6.21, 6.878, 10.188], [0.1, 1.037, 4.209], [8.282, 9.932, 10.205], [8.433, 7.068, 1.997]], "O": [[5.19, 2.69, 10.525], [2.561, 2.973, 7.847], [5.19, 3.673, 7.301], [10.259, 5.912, 2.502], [5.226, 0.8, 7.247], [3.845, 2.494, 5.205], [6.821, 4.554, 5.809], [0.767, 5.102, 6.91], [9.332, 4.09, 4.58], [8.862, 4.576, 7.421], [5.301, 5.148, 1.478], [9.531, 6.976, 8.714], [1.547, 9.8, 10.396], [9.788, 9.797, 8.604], [0.908, 8.506, 3.065], [1.232, 0.641, 2.465], [0.03, 2.166, 8.303], [9.477, 8.548, 0.733], [8.867, 1.196, 3.245], [4.688, 8.727, 7.531], [4.206, 7.494, 10.319], [3.541, 7.778, 2.635], [8.691, 1.623, 6.057], [7.232, 0.703, 8.855], [3.542, 4.95, 9.437], [6.453, 6.17, 8.073], [0.298, 3.358, 2.151], [6.312, 8.067, 1.779], [8.481, 8.623, 3.534], [5.996, 10.435, 4.46], [4.268, 0.149, 2.193], [2.169, 5.662, 1.046], [6.983, 8.585, 9.232], [7.25, 5.896, 3.374], [9.45, 1.236, 0.232], [1.096, 2.775, 4.803], [0.387, 4.577, 9.535], [0.11, 10.033, 5.589], [3.422, 5.718, 6.725], [5.513, 7.598, 5.095], [1.696, 5.21, 4.276], [7.125, 0.385, 1.322], [4.84, 10.144, 9.841], [2.986, 10.11, 5.121], [7.845, 5.862, 0.346], [4.351, 4.781, 4.259], [1.502, 7.751, 5.828], [2.971, 2.947, 2.58], [7.801, 3.219, 1.668], [1.868, 7.402, 9.057], [6.169, 2.731, 4.077], [7.323, 9.483, 6.771], [2.013, 2.525, 0.076], [8.879, 7.254, 5.862], [7.269, 3.42, 8.957], [2.146, 10.393, 7.613]], "Zn": [[8.044, 7.623, 7.743], [5.028, 6.865, 6.879], [6.812, 0.792, 6.024], [6.547, 4.189, 2.749], [1.76, 6.761, 2.63], [5.725, 2.147, 8.688], [8.056, 2.599, 4.368], [0.742, 0.431, 9.06], [9.125, 10.358, 6.928], [8.701, 2.114, 9.1], [5.313, 0.937, 0.672], [7.342, 8.298, 5.12], [7.013, 9.736, 2.864], [0.154, 8.218, 9.533], [4.81, 1.325, 3.721], [10.159, 8.206, 4.625], [0.394, 9.579, 1.446], [0.209, 4.923, 0.853], [3.353, 1.409, 6.826], [8.209, 5.646, 5.079], [4.758, 9.367, 5.631], [6.953, 4.1, 0.201], [4.67, 8.892, 1.15]]}}, "structure_relaxed_by_dft": {"cubic_cell_side_angstrom": 10.512, "positions_angstrom": {"Al": [[2.814, 6.388, 10.078], [1.7, 9.438, 6.172], [2.843, 3.667, 4.209], [1.331, 3.125, 9.089], [3.658, 4.336, 7.799], [0.143, 4.459, 3.512], [7.035, 4.527, 7.555], [10.129, 5.487, 8.187], [5.982, 9.852, 8.295], [5.294, 3.729, 5.36], [1.87, 6.051, 5.944], [1.562, 2.217, 1.72], [8.424, 1.613, 1.601]], "In": [[10.193, 3.26, 6.406], [3.153, 9.11, 9.058], [5.179, 6.577, 3.219], [3.728, 3.939, 0.819], [2.697, 9.625, 3.125], [6.19, 6.853, 10.189], [0.107, 1.032, 4.211], [8.257, 9.898, 10.191], [8.414, 7.061, 2.004]], "O": [[5.19, 2.701, 10.505], [2.558, 2.968, 7.823], [5.193, 3.663, 7.285], [10.233, 5.912, 2.499], [5.217, 0.793, 7.234], [3.842, 2.497, 5.198], [6.817, 4.536, 5.791], [0.769, 5.095, 6.892], [9.325, 4.08, 4.574], [8.848, 4.571, 7.405], [5.295, 5.164, 1.464], [9.512, 6.968, 8.702], [1.556, 9.764, 10.4], [9.765, 9.774, 8.605], [0.902, 8.502, 3.071], [1.231, 0.639, 2.465], [0.036, 2.158, 8.289], [9.453, 8.526, 0.741], [8.86, 1.182, 3.243], [4.667, 8.713, 7.518], [4.188, 7.488, 10.303], [3.536, 7.776, 2.636], [8.674, 1.62, 6.053], [7.217, 0.691, 8.849], [3.554, 4.941, 9.42], [6.438, 6.15, 8.069], [0.304, 3.357, 2.141], [6.302, 8.053, 1.779], [8.462, 8.619, 3.537], [5.973, 10.427, 4.45], [4.253, 0.16, 2.185], [2.161, 5.652, 1.041], [6.949, 8.561, 9.226], [7.233, 5.89, 3.369], [9.46, 1.212, 0.236], [1.112, 2.767, 4.799], [0.393, 4.571, 9.509], [0.108, 10.014, 5.589], [3.422, 5.698, 6.707], [5.494, 7.583, 5.086], [1.687, 5.201, 4.266], [7.122, 0.387, 1.316], [4.827, 10.139, 9.825], [2.971, 10.116, 5.119], [7.844, 5.85, 0.348], [4.337, 4.779, 4.238], [1.516, 7.742, 5.813], [2.97, 2.934, 2.572], [7.803, 3.206, 1.656], [1.865, 7.376, 9.016], [6.156, 2.731, 4.054], [7.305, 9.457, 6.764], [2.015, 2.506, 0.063], [8.87, 7.242, 5.857], [7.265, 3.397, 8.927], [2.133, 10.377, 7.616]], "Zn": [[8.02, 7.614, 7.738], [5.019, 6.854, 6.876], [6.799, 0.795, 6.008], [6.551, 4.184, 2.726], [1.752, 6.759, 2.624], [5.711, 2.137, 8.67], [8.042, 2.599, 4.351], [0.723, 0.433, 9.088], [9.111, 10.329, 6.92], [8.696, 2.094, 9.07], [5.313, 0.949, 0.675], [7.324, 8.28, 5.115], [6.989, 9.732, 2.868], [0.165, 8.197, 9.528], [4.783, 1.34, 3.707], [10.141, 8.191, 4.62], [0.369, 9.578, 1.457], [0.189, 4.926, 0.841], [3.34, 1.389, 6.807], [8.199, 5.64, 5.069], [4.738, 9.351, 5.615], [6.962, 4.089, 0.18], [4.663, 8.891, 1.141]]}}, "run_times": ["r²SCAN response to a field in our DFT code, 4 runs (101 atoms): 24 to 26 s each on one H100."]}